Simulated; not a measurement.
{"formula": "Y3Sc2Al3O12", "space_group": "Ia-3d", "property": "the band gap in LAK, TASK, mTASK or HLE17, semilocal stand-ins for a hybrid", "method": {"name": "a meta-GGA made for gaps, starting from the crystal as relaxed in r²SCAN", "program": "VASP 6.6.1", "settings": {"functional": "mTASK"}, "run_in": "mTASK", "in_general": "Each meta-GGA is self-consistent on the ground state's structure and magnetic order, without spin–orbit coupling. Against measured gaps, our mean signed errors for s–p semiconductors and for insulators over 4.5 eV were: TASK +0.1 and −0.5 eV, mTASK +0.4 and +0.5, LAK −0.2 and −2.4, HLE17 −0.3 and −1.7, and r²SCAN −0.6 and −2.5. All were low for oxides with empty d shells, and TASK averaged −0.7 in oxides and fluorides. VASP gives the levels, and our own scripts find the band edges. Any check in GPAW calls Libxc through a wrapper of our own for LAK and HLE17, and makes some of its PAW files afresh."}, "structure": {"cell": {"a": 12.333}, "sites": [["Y", "24c", 0.125, 0, 0.25], ["Sc", "16a", 0, 0, 0], ["Al", "24d", 0.375, 0, 0.25], ["O", "96h", 0.0315, 0.0568, 0.6568]], "relaxed_in": "r²SCAN", "starting_structure": "a calculated one from the Materials Project"}, "values": {"band_gap_in_mTASK_in_eV": 6.64, "excess_of_the_least_direct_gap_over_the_band_gap_in_mTASK_in_eV": 0}, "notes_on_the_results": {"notes": ["Band gap in mTASK, by VASP, on the structure that r²SCAN gave: 6.64 eV, direct, at Γ.", "Band gap in r²SCAN itself, by our DFT code in the ground state: 4.96 eV, direct, at Γ."]}, "run_times": {"this_calculation": ["VASP, mTASK ground state and band-edge search (80 atoms, 3×3×3 k-mesh): 53 min on 16 vCPUs (AMD EPYC)."]}}